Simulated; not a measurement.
{"formula": "La3Ag2In9", "space_group": "Immm", "property": "plasma frequency and Fermi velocity", "method": {"name": "r²SCAN", "program": "The DFT code and BoltzTraP2 26.3.1", "known_error": "In our tests on 28 metals, its plasma frequencies missed the measured ones by 13% in the median and were mostly too high, most of all in the magnets Fe and FeSn, at 1.7 and 2.6 times the measured."}, "notes": ["BoltzTraP2 interpolated the bands from 2106 irreducible k-points. The sums over the Fermi surface are at 300 K, without spin–orbit coupling. The plasma frequency is Drude's, unscreened. All electrons are taken to have one mean free path λ, which isn't calculated. Correlations that make electrons heavier are left out."], "structure": {"cell": {"a": 4.72, "b": 11.172, "c": 13.682}, "sites": [["La", "2a", 0, 0, 0], ["La", "4i", 0, 0, 0.3185], ["Ag", "4h", 0, 0.2098, 0.5], ["In", "2d", 0.5, 0, 0.5], ["In", "8l", 0, 0.2777, 0.1321], ["In", "8l", 0, 0.3724, 0.3386]], "relaxed_in": "r²SCAN", "starting_structure": "a calculated one from the Alexandria database"}, "values": {"plasma_frequency_eV": 3.41, "rms_fermi_velocity_1e5_m_per_s": 4.88, "resistivity_times_mean_free_path_1e-16_ohm_m2": 23.1, "lowest_plasma_frequency_eV": 2.7, "highest_plasma_frequency_eV": 3.8, "resistivity_times_mean_free_path_along_best_axis_1e-16_ohm_m2": 18.6, "resistivity_times_mean_free_path_along_worst_axis_1e-16_ohm_m2": 35.0}, "ground_state": {"method": "r²SCAN", "program": "dft", "energy_above_hull_meV_per_atom": 15, "magnetic_order": "none"}, "notes_on_the_results": {"notes": ["The plasma frequency is 3.80 eV along b, 3.62 along a and 2.70 along c, with a root mean square of 3.41. On their own k-mesh, these sums have 0.48 states per eV and atom at the Fermi level.", "The resistivity times λ is 18.6 × 10⁻¹⁶ Ω m² along b, 21.0 along a and 35.0 along c, with a harmonic mean of 23.1."]}, "run_times": {"this_property": ["r²SCAN single point with band energies, 10 runs (14 atoms, 135 k-points): from 14 s (bands at 54 k-points) to 77 s (bands at 1,053 k-points) on 16 vCPUs (AMD EPYC), summing to 7.2 min.", "BoltzTraP2, band interpolation and Boltzmann transport, 5 runs (14 atoms, 7 bands): from 3 s (54 irreducible k-points) to 28 s (2,106 irreducible k-points) on 4 vCPUs (AMD EPYC), summing to 46 s.", "Together these used 2.0 vCPU-hours."]}}